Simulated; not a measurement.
{"formula": "Ca3AgGa3", "space_group": "C2/m", "property": "Bader charges", "method": {"name": "r²SCAN, with Bader's analysis of the density", "program": "our DFT code", "known_error": "In our tests on over 100 crystals, our DFT code's and VASP's mean charges of an element differed by 0.01 e in the median, and by about 0.3 e at most, in perchlorates, where our DFT code's match a calculation with all the electrons."}, "notes": ["Sites are numbered by element in the order of the structure's list, and are given only where an element's atoms differ by 0.05 e or more.", "A Bader charge is not an oxidation state: in a salt it's usually smaller, and in an alloy it also counts how the atoms share the space.", "Our own script averages the atoms' charges, and gives any maximum of the density on a bond between two like atoms of a non-metal or metalloid to those atoms.", "Electrons between the atoms, as in an electride, count as an atom's unless the density has a maximum there."], "values": {"mean_charges_e": {"Ca": 1.36, "Ag": -0.9, "Ga": -1.06}, "charges_of_unlike_sites_e": {"Ga1": -0.51, "Ga2": -1.38, "Ga3": -1.29}, "mean_basin_volumes_Å3": {"Ca": 15.8, "Ag": 27.4, "Ga": 32.1}}, "structure": {"cell": {"a": 10.858, "b": 4.555, "c": 14.811, "beta": 110.77}, "sites": [["Ca", "4i", 0.0353, 0, 0.3806], ["Ca", "4i", 0.1069, 0, 0.925], ["Ca", "4i", 0.247, 0, 0.2283], ["Ag", "4i", 0.2529, 0, 0.6016], ["Ga", "4i", 0.3726, 0, 0.4583], ["Ga", "4i", 0.3998, 0, 0.9223], ["Ga", "4i", 0.4573, 0, 0.7699]], "relaxed_in": "r²SCAN", "starting_structure": "a calculated one from the Alexandria database"}, "ground_state": {"method": "r²SCAN", "program": "our DFT code", "energy_above_hull_meV_per_atom": 29, "magnetic_order": "none"}, "run_times": {"this_property": ["Our DFT code, r²SCAN single point with Bader charges (14 atoms, 288 k-points): 25 s on 16 vCPUs (AMD EPYC)."]}}